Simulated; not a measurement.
{"formula": "K2CoCl2F4", "space_group": "C2/m", "property": "a calculation that gave no result", "of": {"calculation": "magnetocrystalline anisotropy", "settings": {"functional": "r2SCAN", "self-consistent": false}}, "method": {"name": "magnetocrystalline anisotropy, for the crystal as relaxed in r²SCAN+U (U = 2.3 eV on Co)", "program": "dft"}, "notes": ["The remaining notes are on the crystal's structure and ground state.", "In our tests on five chlorides and bromides, the gap in r²SCAN with a U was up to 1.5 eV too narrow. We have tested no fluoride, whose gap may be several eV too narrow.", "r²SCAN+U can choose the wrong magnetic order, or give one to a crystal that really has none.", "With a U, an order of the d orbitals can distort a crystal far more than it really does."], "structure": {"cell": {"a": 10.149, "b": 6.295, "c": 6.504, "beta": 126.89}, "sites": [["K", "4i", 0.2574, 0, 0.7915], ["Co", "2a", 0, 0, 0], ["Cl", "4i", 0.2729, 0, 0.3166], ["F", "8j", 0.0307, 0.2021, 0.8389]], "relaxed_in": "r²SCAN+U (U = 2.3 eV on Co)", "starting_structure": "a calculated one, made by putting other elements into a structure from the Materials Project or the Crystallography Open Database and relaxing it with the learned potential PET-OMat"}, "ground_state": {"method": "r²SCAN+U", "program": "dft", "energy_above_hull_meV_per_atom": 129, "magnetic_order": "antiferromagnetic"}, "notes_on_the_results": {"notes": ["The anisotropy is not settled, since second variation comes out unstable, and self-consistent runs alone aren't made for an order of so low a symmetry. The finest k-mesh has 50 points, with a smearing of 0.05 eV. An unstable response may be the method's fault, or the calculated collinear order may be no minimum.", "The remaining notes are on the crystal's structure and ground state.", "The crystal's relaxation began in space group I4/mmm with 9 atoms in the primitive cell, and didn't keep that symmetry."]}, "run_times": {"this_calculation": ["r²SCAN single point with force-theorem magnetic anisotropy, stopped by an error, 3 runs (18 atoms, 36 k-points, spin-polarised): 79 s to 2.2 min each on 16 vCPUs (Intel Xeon), summing to 5.0 min.", "r²SCAN single point (18 atoms, 36 k-points, spin-polarised): 6.1 min on 4 vCPUs (Intel Xeon).", "r²SCAN single point (18 atoms, 50 k-points, spin-polarised): 2.6 min on 16 vCPUs (Intel Xeon).", "pymatgen, Ewald sums of magnetic dipoles: 2 s on 4 vCPUs (AMD EPYC).", "Together these used 2.4 vCPU-hours."]}}